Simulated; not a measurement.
{"formula": "La2Pt3", "space_group": "Fdd2", "property": "plasma frequency and Fermi velocity", "method": {"name": "r²SCAN", "program": "The DFT code and BoltzTraP2 26.3.1", "known_error": "In our tests on 28 metals, its plasma frequencies missed the measured ones by 13% in the median and were mostly too high, most of all in the magnets Fe and FeSn, at 1.7 and 2.6 times the measured."}, "notes": ["BoltzTraP2 interpolated the bands from 433 irreducible k-points. The sums over the Fermi surface are at 300 K, without spin–orbit coupling. The plasma frequency is Drude's, unscreened. All electrons are taken to have one mean free path λ, which isn't calculated. Correlations that make electrons heavier are left out."], "structure": {"cell": {"a": 9.715, "b": 15.923, "c": 5.792}, "sites": [["La", "16b", 0.0773, 0.2009, 0], ["Pt", "8a", 0, 0, 0.1636], ["Pt", "16b", 0.0655, 0.1228, 0.5063]], "relaxed_in": "r²SCAN", "starting_structure": "a calculated one from the Alexandria database"}, "values": {"plasma_frequency_eV": 2.14, "rms_fermi_velocity_1e5_m_per_s": 3.01, "resistivity_times_mean_free_path_1e-16_ohm_m2": 34.6, "lowest_plasma_frequency_eV": 2.04, "highest_plasma_frequency_eV": 2.26, "resistivity_times_mean_free_path_along_best_axis_1e-16_ohm_m2": 32.2, "resistivity_times_mean_free_path_along_worst_axis_1e-16_ohm_m2": 37.7}, "ground_state": {"method": "r²SCAN", "program": "dft", "energy_above_hull_meV_per_atom": 47, "magnetic_order": "none"}, "notes_on_the_results": {"notes": ["The plasma frequency is 2.26 eV along a, 2.13 along b and 2.04 along c, with a root mean square of 2.14. On their own k-mesh, these sums have 0.44 states per eV and atom at the Fermi level.", "The resistivity times λ is 32.2 × 10⁻¹⁶ Ω m² along a, 34.4 along b and 37.7 along c, with a harmonic mean of 34.6.", "The remaining notes are on the crystal's structure and ground state.", "Another structure of this formula, one from Alexandria in space group Immm, lies 11 meV per atom below the crystal."]}, "run_times": {"this_property": ["r²SCAN single point with band energies, 5 runs (10 atoms, 245 k-points): from 18 s (bands at 72 k-points) to 60 s (bands at 320 k-points) on 16 vCPUs (Intel Xeon), summing to 3.8 min.", "BoltzTraP2, band interpolation and Boltzmann transport, 3 runs (10 atoms): from 3 s (4 bands, 72 irreducible k-points) to 5 s (5 bands, 433 irreducible k-points) on 4 vCPUs (AMD EPYC), summing to 11 s.", "Together these used 61 vCPU-minutes."]}}